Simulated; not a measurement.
{"formula": "RbSmGeS4", "space_group": "P2_1/m", "property": "refractive index and optical absorption", "method": {"name": "r²SCAN+rVV10 by independent particles, moved to HSE06's gap, without excitons, local fields, phonons or spin–orbit coupling", "program": "our DFT code", "known_error": "We have no test with 4f electrons held in the core, and in our tests on 54 other crystals with direct gaps over 1.2 eV, it missed the refractive index measured below the gap by 3% on average."}, "notes": ["The 4f electrons of Sm are held in the core, so every transition from or to them is missing, and the real crystal can absorb light below these onsets.", "The onsets share the error of HSE06's gap. In our tests on six semiconductors with 4f electrons in the core, HSE06's gap was narrower than the measured one, mostly an edge of absorption, by 0.35 eV on average and by up to 0.6.", "The remaining notes are on the crystal's structure and ground state.", "Sm is calculated as trivalent, with its 4f electrons held in the core, so their moment and levels are left out. Its PAW file is pslibrary's, regenerated with an added f projector that was set by agreement with VASP.", "Sm's empty 4f level may really lie below the conduction band, and narrow the gap.", "The gap in r²SCAN+rVV10 is usually too narrow, unless a real 4f level lies inside it."], "structure": {"cell": {"a": 6.5, "b": 6.651, "c": 8.927, "beta": 108.36}, "sites": [["Rb", "2e", 0.2379, 0.25, 0.4383], ["Sm", "2e", 0.2705, 0.25, 0.9484], ["Ge", "2e", 0.7171, 0.25, 0.8242], ["S", "2e", 0.9137, 0.25, 0.6663], ["S", "2e", 0.9228, 0.25, 0.0734], ["S", "4f", 0.4899, 0.5067, 0.7887]], "relaxed_in": "r²SCAN+rVV10", "starting_structure": "a calculated one from the Alexandria database"}, "values": {"refractive_index_at_long_wavelengths": 2.2, "electronic_permittivity": 4.85, "refractive_index_at_589_nm": 2.29, "refractive_index_at_589_nm_by_polarisation": {"at 33° from c": 2.24, "along b": 2.28, "at 14° from a": 2.35}, "birefringence_at_long_wavelengths": 0.093, "birefringence_at_589_nm": 0.114, "abbe_number": 18, "onset_of_direct_absorption_at_1_per_μm_eV": 3.66, "onset_above_band_gap_eV": 0.54, "onset_of_direct_absorption_at_10_per_μm_eV": 4.22, "direct_absorption_at_589_nm_per_μm": 0, "efficiency_of_an_ideal_solar_cell_0.5_μm_thick_by_direct_absorption_percent": 0.8}, "ground_state": {"method": "r²SCAN+rVV10", "program": "our DFT code", "energy_above_hull_meV_per_atom": 0, "magnetic_order_without_4f_moments": "none"}, "notes_on_the_results": {"notes": ["Every transition is moved up by 0.63 eV, which makes the least direct gap 3.30 eV, as in HSE06. The band gap in HSE06 is 3.12 eV, and without phonons nothing is absorbed between the two.", "The transition across r²SCAN+rVV10's least direct gap, at Γ, is forbidden or nearly so: its Kane energy 2|p|²/m is under 0.01 eV. The first transition at that point whose mean Kane energy is 1 eV or more lies 0.97 eV higher.", "Direct absorption that is under 1 per μm, but can still matter in a thick piece, begins at the least direct gap of 3.30 eV.", "Some polarisation reaches 1 per μm at 3.62 eV, and at 3.84 eV all of them do, a spread of 0.22 eV. The first polarisation lies along b and the last at 34° from a, 90° apart.", "Up to 10 eV, the mean ε₂, smoothed by 0.1 eV, has a peak of 9.1 at 7.1 eV.", "Sunlight (AM1.5G) offers 1.3 mA/cm² above the band gap of 3.12 eV, of which a film 500 nm thick on a mirror, with no reflection at its front, absorbs 0.3 by direct transitions. With only the radiative loss of a perfect absorber with that gap, a film's efficiency would be 0.8%."]}, "run_times": {"this_property": ["Our DFT code, HSE06 single point with band energies (14 atoms, 24 k-points, bands at 4 k-points): 2.0 min on 16 vCPUs (Intel Xeon).", "Our DFT code, r²SCAN+rVV10 single point with independent-particle optics (14 atoms, 54 k-points, 135 bands, k·p interpolation between the k-points): 95 s on 4 vCPUs (Intel Xeon).", "Our DFT code, r²SCAN+rVV10 single point with independent-particle optics (14 atoms, 54 k-points, 1 k-point for the optics, 39 empty bands): 39 s on 4 vCPUs (Intel Xeon).", "Together these used 40 vCPU-minutes."]}}